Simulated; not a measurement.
{"formula": "YHfPt4Ga2", "space_group": "P-6m2", "property": "Bader charges", "method": {"name": "r²SCAN, with Bader's analysis of the density", "program": "our DFT code", "known_error": "In our tests on over 100 crystals, our DFT code's and VASP's mean charges of an element differed by 0.01 e in the median, and by about 0.3 e at most, in perchlorates, where our DFT code's match a calculation with all the electrons."}, "notes": ["Sites are numbered by element in the order of the structure's list, and are given only where an element's atoms differ by 0.05 e or more.", "A Bader charge is not an oxidation state: in a salt it's usually smaller, and in an alloy it also counts how the atoms share the space.", "Our own script averages the atoms' charges, and gives any maximum of the density on a bond between two like atoms of a non-metal or metalloid to those atoms.", "Electrons between the atoms, as in an electride, count as an atom's unless the density has a maximum there.", "The values leave out spin–orbit coupling."], "values": {"mean_charges_e": {"Y": 1.83, "Hf": 1.97, "Pt": -1.25, "Ga": 0.59}, "charges_of_unlike_sites_e": {"Pt1": -1.21, "Pt2": -1.28}, "mean_basin_volumes_Å3": {"Y": 14.1, "Hf": 13.2, "Pt": 22.2, "Ga": 13.4}}, "structure": {"cell": {"a": 4.303, "c": 8.912}, "sites": [["Y", "1a", 0, 0, 0], ["Hf", "1d", "1/3", "2/3", 0.5], ["Pt", "2g", 0, 0, 0.3468], ["Pt", "2h", "1/3", "2/3", 0.1768], ["Ga", "2i", "2/3", "1/3", 0.2495]], "relaxed_in": "r²SCAN", "starting_structure": "a calculated one from the Open Quantum Materials Database"}, "ground_state": {"method": "r²SCAN", "program": "our DFT code", "energy_above_hull_meV_per_atom": 26, "magnetic_order": "none"}, "run_times": {"this_property": ["Our DFT code, r²SCAN single point with Bader charges (8 atoms, 864 k-points): 33 s on 4 vCPUs (AMD EPYC)."]}}